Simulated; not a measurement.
{"formula": "Fe13Ir3", "space_group": "Amm2", "property": "Mössbauer parameters", "of": {"nucleus": "193Ir"}, "method": {"name": "r²SCAN", "program": "dft", "known_error": "These runs use the DFT code's usual PAW data, as the ground state did."}, "notes": ["The hyperfine field rests on the calculated magnetic order, leaves out its orbital and dipolar parts, which can be as large, and isn't given as a value. It has hardly been tested at this nucleus, and may be several times off.", "Spin–orbit coupling is left out, which can move the gradients at and beside Ir. In our tests it moved some heavy elements' by next to nothing, and Bi's in Bi₂Se₃ by over half.", "The gradients are those of the magnetic state, whose order, uneven filling of the orbitals or slight distortion can give a site a gradient or an asymmetry that the structure's symmetry forbids.", "Where the asymmetry is near 1, the signs and Vzz's axis say little.", "The remaining notes are on the crystal's structure and ground state.", "r²SCAN puts the magnetic metals Cr, Fe and Co too low in energy beside many of their compounds, so one that has been made can seem unstable, most of all where that element is among its competing phases.", "The magnetic orders were compared without spin–orbit coupling, which is strong on Ir, and can change which is lowest.", "r²SCAN can give a metal moments that are too large, or that the real one lacks, and can choose the wrong order."], "caution": "Some of these results are doubtful; see the notes after them.", "structure": {"cell": {"a": 5.813, "b": 8.253, "c": 8.285}, "sites": [["Fe", "2a", 0, 0, -0.0006], ["Fe", "2a", 0, 0, 0.4904], ["Fe", "2b", 0.5, 0, 0], ["Fe", "4c", 0.2469, 0, 0.2401], ["Fe", "4d", 0, 0.2435, 0.2443], ["Fe", "4e", 0.5, 0.2459, 0.2429], ["Fe", "8f", 0.2473, 0.2479, 0.9938], ["Ir", "2b", 0.5, 0, 0.4835], ["Ir", "4c", 0.2469, 0, 0.748]], "relaxed_in": "r²SCAN", "starting_structure": "a calculated one from the Alexandria database"}, "values": {"sites": {"Ir1": {"isomer_shift_mm_per_s": 0.93, "quadrupole_splitting_mm_per_s": 0.31, "Vzz_1e21_V_per_m2": 1.82, "asymmetry": 0.76, "Vzz_axis": "along c", "contact_hyperfine_field_T": null}, "Ir2": {"isomer_shift_mm_per_s": 0.6, "quadrupole_splitting_mm_per_s": 0.88, "Vzz_1e21_V_per_m2": 5.13, "asymmetry": 0.84, "Vzz_axis": "along a", "contact_hyperfine_field_T": null}}, "mean_isomer_shift_mm_per_s": 0.71}, "ground_state": {"method": "r²SCAN", "program": "dft", "energy_above_hull_meV_per_atom": 31, "magnetic_order": "ferromagnetic"}, "notes_on_the_results": {"notes": ["The parameters are for atoms at rest. Velocities are for the γ ray of 73 keV. The splitting has the sign of eQVzz, for the ground level's tabulated quadrupole moment Q of +751 mb (Stone, IAEA, INDC(NDS)-0833, 2021). A site's number counts its element's sites in the structure's order.", "At Ir1, a coarser mesh of k-points changes the quadrupole splitting by 0.03 mm/s.", "At Ir1 the calculation gives a contact hyperfine field of −135.5 T, counted as positive along the crystal's net spin moment.", "At Ir2, a coarser mesh of k-points changes the quadrupole splitting by 0.04 mm/s.", "At Ir2 the calculation gives a contact hyperfine field of −154.5 T, counted as positive along the crystal's net spin moment.", "By Löwdin's projections in the DFT code, Ir1's d orbitals hold 8.06 electrons, and dxy + dx²−y² − (dxz + dyz)/2 − dz² is +0.11, with z along the axis of Vzz; Ir2's d orbitals hold 8.09 electrons, and dxy + dx²−y² − (dxz + dyz)/2 − dz² is +0.07, with z along the axis of Vzz. These counts move charge from anions to cations, so they compare only between sites with like neighbours, and to about 0.03 electron. A positive imbalance makes Vzz more positive, but uneven p orbitals, which aren't counted, often outweigh it.", "The isomer shift is against Ir metal, from the density at the nucleus by a straight line that is fitted to the measured shifts of 7 sites. So few sites make the known error itself unsure, and five of them are complex ions, which we calculated in salts of our own choice.", "The remaining notes are on the crystal's structure and ground state.", "The crystal lies 31 meV per atom above another structure of this formula, one built by analogy in space group P4/mmm."]}, "run_times": {"this_property": ["r²SCAN single point with electric field gradients (16 atoms, 1,008 k-points, spin-polarised): 5.2 min on 16 vCPUs (Intel Xeon).", "r²SCAN single point with electric field gradients on a coarser k-mesh as a check (16 atoms, 432 k-points, spin-polarised): 3.1 min on 16 vCPUs (Intel Xeon).", "r²SCAN single point (16 atoms, 432 k-points, spin-polarised): 2.1 min on 16 vCPUs (AMD EPYC).", "Together these used 2.8 vCPU-hours."]}}